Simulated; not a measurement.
{"property": "core-level binding energies and their shifts (XPS)", "surface": "bare W(110)", "species": "thiophene (thiophene), after a reaction on the surface. It is split into C4H4 (bonded to the surface's W) and S (bonded to the surface's W). Within the adsorbate 2 S–C bonds opened.", "structure_from": "r²SCAN+rVV10 in our DFT code relaxed it, after a search with a learned potential. That search was for the whole adsorbate and met this product on the way, so other products may lie lower, and the barrier to it wasn't calculated. In that functional it lies at -5.90 eV from the clean slab and the free adsorbate.", "series": ["Core levels of the products of the adsorption of aromatic rings on bare W(110), changing the ring", "Core levels of the products of the adsorption of thiophene on the close-packed faces of bare metals, changing the metal", "Core levels of the products of the adsorption of thiophene on the metals, nitrides and oxides that meet in selective deposition, changing the surface"], "slab": "The slab was cut from the bulk crystal, with 4 atomic layers. The lowest 2 are held at the bulk's places. Here its cell has 64 W, 4 C, S and 4 H in all, on 1.13 nm², which makes 0.88 of the added species per nm².", "definition": "A binding energy is the energy that takes one electron out of that atom's core shell, with the other electrons relaxed and the nuclei held, as in the main line of an X-ray photoelectron spectrum (XPS). It counts from the Fermi level. For a shift from a gas, the clean face's work function is added. A shift is this line less the other, so that a positive one is a higher binding energy. Its initial-state part is the change in the depth of the shell's Kohn–Sham level without a hole, and its final-state part is the rest, which is negative where the hole is better screened. Satellites, multiplets and vibrations are left out.", "method": "Plane-wave PAW DFT in VASP 6.6.1, in r²SCAN, RPBE and PBEsol, all on that one structure, with a cutoff of 450 eV, real-space projectors, Gaussian smearing of 0.15 eV, a Γ-centred 3×3 mesh, and the Coulomb kernel cut off across the vacuum. The PAW files are W_sv_GW, C, S_GW and H. Each energy is the difference of two self-consistent total energies, with and without the hole (ΔSCF). The hole is spherical and has no spin, and the rest of the core is frozen. The runs have no spin. The electron goes to the Fermi level. Our own classical correction, for a charge and its mirror image with the calculated dipole, takes out the repulsion of the hole's periodic images. Charges are Bader's, from critic2, and count the hole's own. They're only a rough guide to a shift, since a hole makes its atom's basin swell, and the border between two atoms of one element moves easily. So a species' gain of Bader electrons overstates what the hole draws from the slab, most of all where its atom is bonded to the surface. A bond here is a distance within about 0.4 Å of the sum of two covalent radii.", "scale": "The calculation gives only differences, so each functional is made to match one measured line of each element, which no shift depends on: S 2p3/2 at 170.2 eV in H2S gas (as given by Jolly, 1980); C 1s at 290.84 eV in CH4 gas (as given by Wang and Chong, 2025); W 4f7/2 at 31.4 eV from the Fermi level in tungsten (as given by the X-Ray Data Booklet).", "known_errors": "Our lab check was on faces of metals, clean and with atoms or small molecules. r²SCAN missed 19 measured shifts of the substrate's own top atoms by 0.07 eV on average, or 20% of their mean size (RPBE by 0.06 eV and PBEsol by 0.06 eV), and by 0.1 at most, and had the right sign in 15 of the 15 of 0.2 eV or more. It missed 34 binding energies by 0.20 eV on average, or 0.05% (RPBE by 0.26 eV and PBEsol by 0.27 eV), and by 0.7 at most. In a change of those from one species or surface to another it missed by 0.29 eV, or 23% of the changes' mean size. That met our own marks. It had no case like this one, with such a species on this sort of substrate, so these values' errors may be larger. On the molecules by which we chose the PAW files, r²SCAN's shifts differed on average from those of all-electron PySCF, whose whole core relaxes, by 0.29 eV for S (6%; 6 molecules; 0.05 eV in the final-state part alone), 0.05 eV for C (1%; 10 molecules; 0.03 eV in the final-state part alone) and 0.07 eV for W (1%; 4 molecules; 0.03 eV in the final-state part alone). In tests on Al, Cu or Ru, a line moved by 0.02 eV on average and 0.07 at most with the holes twice as far apart, at the same coverage (6 holes, in PBEsol); by 0.01 eV on average and 0.02 at most with a finer k-mesh (6 holes, in PBEsol); by 0.04 eV on average and 0.14 at most with a cutoff of 600 eV and exact projectors (6 holes, in r²SCAN). At the top of a tall species the holes' distance moved one by 0.11 eV. No thicker slab of a metal was tested. No shift of a surface species from a free molecule was checked against measurements, and such a one also has the error of the face's vacuum level. The lines are for this coverage, and include the field of the species in the other cells. In three PBEsol tests outside metals, a quarter of the coverage moved a line by 0.14 to 0.37 eV, or 14 to 27% of the species' change to the vacuum level. A line also depends on its structure: bonds 0.02 Å shorter moved one molecule's Hf 4f by 0.22 eV.", "not_calculated": "The lines of 2 further sorts of atom in or beside the species.", "substrate": {"about": "Its own lines are of a hole in a supercell of 64 atoms of the bulk crystal, at the slab's calculated lattice. The scales' crystals have lattices of their own, so even a pure metal's line can differ a little from the one that sets its scale.", "binding_energy_eV": {"W 4f7/2": {"r²SCAN": 31.39, "RPBE": 31.39, "PBEsol": 31.39}}, "clean_face's_work_function_eV": {"r²SCAN": 4.92, "RPBE": 4.68, "PBEsol": 4.92}, "work_function_with_the_species_in_r²SCAN_eV": 4.46}, "lines": [{"line": "S 2p3/2", "atom": "S1", "which_is": "S, bonded to 3 W of the surface", "atoms_like_it_with_itself": 1, "bond_lengths_ang": {"surface W": [2.4, 2.44, 2.47]}, "height_over_the_clean_face's_outermost_heavy_atom_ang": 1.8, "binding_energy_eV": {"r²SCAN": 161.62, "RPBE": 161.71, "PBEsol": 161.79}, "shifts": [{"from": "free thiophene's S bonded to 2 C", "eV": {"r²SCAN": -3.3, "RPBE": -3.39, "PBEsol": -3.18}, "initial-state_part_in_r²SCAN_eV": 0.18, "final-state_part_in_r²SCAN_eV": -3.48}], "in_r²SCAN": {"bader_charge_without_and_with_the_hole_e": [-0.85, -0.65], "species'_gain_of_bader_electrons_with_the_hole": 0.83, "correction_for_the_hole's_images_already_included_eV": 0.0}}, {"line": "C 1s", "atom": "C2", "which_is": "C in C4H4, bonded to H and C, and to 3 W of the surface", "atoms_like_it_with_itself": 1, "bond_lengths_ang": {"H": [1.14], "C": [1.44], "surface W": [2.15, 2.21, 2.41]}, "height_over_the_clean_face's_outermost_heavy_atom_ang": 1.6, "binding_energy_eV": {"r²SCAN": 283.73, "RPBE": 283.79, "PBEsol": 283.93}, "shifts": [{"from": "free thiophene's C bonded to H, C and S", "eV": {"r²SCAN": -2.08, "RPBE": -2.16, "PBEsol": -1.97}, "initial-state_part_in_r²SCAN_eV": 1.02, "final-state_part_in_r²SCAN_eV": -3.1}], "in_r²SCAN": {"bader_charge_without_and_with_the_hole_e": [-0.62, -1.32], "species'_gain_of_bader_electrons_with_the_hole": 0.89, "correction_for_the_hole's_images_already_included_eV": 0.0}}, {"line": "C 1s", "atom": "C3", "which_is": "C in C4H4, bonded to H and C, and to 2 W of the surface", "atoms_like_it_with_itself": 1, "bond_lengths_ang": {"H": [1.09], "C": [1.44], "surface W": [2.12, 2.27]}, "height_over_the_clean_face's_outermost_heavy_atom_ang": 1.8, "binding_energy_eV": {"r²SCAN": 282.84, "RPBE": 282.93, "PBEsol": 283.07}, "shifts": [{"from": "free thiophene's C bonded to H, C and S", "eV": {"r²SCAN": -2.96, "RPBE": -3.03, "PBEsol": -2.84}, "initial-state_part_in_r²SCAN_eV": 0.12, "final-state_part_in_r²SCAN_eV": -3.08}], "in_r²SCAN": {"bader_charge_without_and_with_the_hole_e": [-0.48, -1.3], "species'_gain_of_bader_electrons_with_the_hole": 0.9, "correction_for_the_hole's_images_already_included_eV": 0.0}}, {"line": "C 1s", "atom": "C4", "which_is": "C in C4H4, bonded to H and 2 C, and to W of the surface", "atoms_like_it_with_itself": 1, "bond_lengths_ang": {"H": [1.09], "C": [1.44, 1.44], "surface W": [2.27]}, "height_over_the_clean_face's_outermost_heavy_atom_ang": 2.3, "binding_energy_eV": {"r²SCAN": 284.06, "RPBE": 284.06, "PBEsol": 284.16}, "shifts": [{"from": "free thiophene's C bonded to H and 2 C", "eV": {"r²SCAN": -1.47, "RPBE": -1.61, "PBEsol": -1.44}, "initial-state_part_in_r²SCAN_eV": 1.63, "final-state_part_in_r²SCAN_eV": -3.1}], "in_r²SCAN": {"bader_charge_without_and_with_the_hole_e": [-0.21, -1.27], "species'_gain_of_bader_electrons_with_the_hole": 0.85, "correction_for_the_hole's_images_already_included_eV": 0.0}}, {"line": "C 1s", "atom": "C5", "which_is": "C in C4H4, bonded to H and 2 C, and to 2 W of the surface", "atoms_like_it_with_itself": 1, "bond_lengths_ang": {"H": [1.09], "C": [1.44, 1.44], "surface W": [2.63, 2.65]}, "height_over_the_clean_face's_outermost_heavy_atom_ang": 2.3, "binding_energy_eV": {"r²SCAN": 284.37, "RPBE": 284.35, "PBEsol": 284.45}, "shifts": [{"from": "free thiophene's C bonded to H and 2 C", "eV": {"r²SCAN": -1.16, "RPBE": -1.32, "PBEsol": -1.15}, "initial-state_part_in_r²SCAN_eV": 1.85, "final-state_part_in_r²SCAN_eV": -3.01}], "in_r²SCAN": {"bader_charge_without_and_with_the_hole_e": [-0.22, -1.2], "species'_gain_of_bader_electrons_with_the_hole": 0.83, "correction_for_the_hole's_images_already_included_eV": 0.0}}, {"line": "W 4f7/2", "atom": "W6", "which_is": "surface W bonded to 10 W, and to 3 C of the species", "atoms_like_it_with_itself": 1, "bond_lengths_ang": {"W": "2.68 to 3.25", "species C": [2.21, 2.27, 2.63]}, "height_over_the_clean_face's_outermost_heavy_atom_ang": 0.0, "binding_energy_eV": {"r²SCAN": 31.19, "RPBE": 31.21, "PBEsol": 31.21}, "shifts": [{"from": "the substrate's own line", "eV": {"r²SCAN": -0.2, "RPBE": -0.19, "PBEsol": -0.18}, "initial-state_part_in_r²SCAN_eV": -0.12, "final-state_part_in_r²SCAN_eV": -0.08}], "in_r²SCAN": {"bader_charge_without_and_with_the_hole_e": [0.34, -0.25], "correction_for_the_hole's_images_already_included_eV": 0.0}}, {"line": "W 4f7/2", "atom": "W7", "which_is": "surface W bonded to 10 W, and to C and S of the species", "atoms_like_it_with_itself": 1, "bond_lengths_ang": {"W": "2.74 to 3.27", "species C": [2.15], "species S": [2.44]}, "height_over_the_clean_face's_outermost_heavy_atom_ang": 0.1, "binding_energy_eV": {"r²SCAN": 31.33, "RPBE": 31.31, "PBEsol": 31.31}, "shifts": [{"from": "the substrate's own line", "eV": {"r²SCAN": -0.06, "RPBE": -0.08, "PBEsol": -0.08}, "initial-state_part_in_r²SCAN_eV": 0.05, "final-state_part_in_r²SCAN_eV": -0.11}], "in_r²SCAN": {"bader_charge_without_and_with_the_hole_e": [0.52, -0.07], "correction_for_the_hole's_images_already_included_eV": 0.0}}, {"line": "W 4f7/2", "atom": "W8", "which_is": "surface W bonded to H and 10 W, and to C of the species", "atoms_like_it_with_itself": 1, "bond_lengths_ang": {"H": [2.15], "W": "2.68 to 3.16", "species C": [2.41]}, "height_over_the_clean_face's_outermost_heavy_atom_ang": 0.0, "binding_energy_eV": {"r²SCAN": 31.26, "RPBE": 31.26, "PBEsol": 31.27}, "shifts": [{"from": "the substrate's own line", "eV": {"r²SCAN": -0.13, "RPBE": -0.13, "PBEsol": -0.12}, "initial-state_part_in_r²SCAN_eV": 0.01, "final-state_part_in_r²SCAN_eV": -0.14}], "in_r²SCAN": {"bader_charge_without_and_with_the_hole_e": [0.14, -0.44], "correction_for_the_hole's_images_already_included_eV": 0.0}}, {"line": "W 4f7/2", "atom": "W9", "which_is": "surface W bonded to 10 W, and to 2 C of the species", "atoms_like_it_with_itself": 1, "bond_lengths_ang": {"W": "2.72 to 3.19", "species C": [2.27, 2.65]}, "height_over_the_clean_face's_outermost_heavy_atom_ang": 0.1, "binding_energy_eV": {"r²SCAN": 31.26, "RPBE": 31.26, "PBEsol": 31.27}, "shifts": [{"from": "the substrate's own line", "eV": {"r²SCAN": -0.13, "RPBE": -0.13, "PBEsol": -0.12}, "initial-state_part_in_r²SCAN_eV": 0.01, "final-state_part_in_r²SCAN_eV": -0.14}], "in_r²SCAN": {"bader_charge_without_and_with_the_hole_e": [0.25, -0.33], "correction_for_the_hole's_images_already_included_eV": 0.0}}], "agreement_of_the_functionals": {"shifts_whose_sign_they_agree_on": 8, "shifts_whose_sign_they_disagree_on": 0, "other_shifts_within_0.1_eV_of_zero_in_one_or_more": 1, "their_mean_span": "0.11 eV, or 9% of the shifts' mean size"}, "clean_face's_top_atoms'_binding_energies_in_r²SCAN_eV": ["W bonded to 10 W, 0.0 Å deep: 31.16", "W bonded to 14 W, 2.2 Å deep: 31.40"], "structure": {"about": "In Å, with z along the outward normal. The atoms with lines are numbered, and the rest of the species and the slab's nearest atoms follow.", "cell_ang": [[10.951, 0.0, 0.0], [-3.65, 10.325, 0.0], [0.0, 0.0, 20.0]], "atoms": ["S1 0.00 0.00 0.00", "C2 0.83 3.22 -0.21", "C3 -2.49 2.81 0.04", "C4 -0.17 3.98 0.48", "C5 -1.60 3.84 0.50", "W6 -0.33 4.28 -1.76", "W7 0.61 1.67 -1.68", "W8 2.41 4.18 -1.77", "W9 -3.05 4.18 -1.69", "H -2.04 4.59 1.17", "H 0.19 4.81 1.09", "H 1.85 3.51 0.20", "H -3.34 2.68 0.71", "W -2.16 1.60 -1.66", "W -1.27 -1.01 -1.76", "W 1.51 -0.97 -1.71", "W 0.59 5.50 -3.97", "W 1.49 2.92 -3.96", "W 3.33 5.47 -3.95", "W -1.27 6.82 -1.80", "W -1.23 2.88 -3.92", "W 5.13 4.16 -1.79", "W -3.95 2.88 -3.93", "W -3.98 6.75 -1.80", "W 3.36 1.58 -1.80", "W -2.16 5.48 -3.95", "W 1.49 6.79 -1.81", "W -0.34 0.30 -3.94", "W 4.24 2.90 -3.95", "W -4.91 1.58 -1.81", "W 4.23 6.76 -1.80", "W 2.39 0.33 -3.93", "W -4.88 5.46 -3.94"]}, "run_times": ["the ground state of a slab in VASP, in PBEsol and then RPBE and then r²SCAN (73 atoms): 7,714 s on 16 vCPUs (AMD EPYC).", "a core hole of a slab in VASP, in PBEsol and then RPBE and then r²SCAN, 9 runs (73 atoms): 2,614 to 11,258 s each on 16 vCPUs (AMD EPYC, Intel Xeon)."]}